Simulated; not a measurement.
{"formula": "SiSeS", "space_group": "C2/m", "property": "Seebeck coefficient against doping and temperature", "of": {"carriers": "electrons"}, "method": {"name": "Boltzmann equation at a constant relaxation time, on r²SCAN's bands with spin–orbit coupling and without rVV10", "program": "The DFT code and BoltzTraP2 26.3.1"}, "notes": ["BoltzTraP2 interpolated the bands from 387 k-points that symmetry leaves distinct, and misses further points near the edges by about 1 meV.", "Each mass is that of one parabolic band with as many electrons and the same conductivity or Seebeck coefficient.", "The values without an axis are for grains of all orientations side by side. In so low a symmetry the axes are the conductivity's principal ones, which are found anew at each doping and temperature.", "While one sign of carrier conducts, the coefficient depends on how the relaxation time changes with energy, and not on its length. The second set of values has scattering in proportion to the density of states, which in doped crystals missed measurements by more, nearly always falling short, and sometimes had the wrong sign.", "The highest power factor is sought among the dopings of 10¹⁷ to 10²¹ per cm³ that give the coefficient the carriers' own sign, and leave the Fermi level within 0.5 eV of the gap.", "Doping only moves the Fermi level in the static crystal's bands, which is crude at 10²¹ per cm³. Phonon drag and polarons are left out, and whether the crystal can be so doped or so heated isn't calculated.", "The remaining notes are on the crystal's structure and ground state.", "The gap in r²SCAN+rVV10 is typically 20 to 30% too narrow, by our tests."], "caution": "Some of these results are doubtful; see the notes after them.", "structure": {"cell": {"a": 11.296, "b": 5.684, "c": 5.688, "beta": 120.38}, "sites": [["Si", "4g", 0, 0.2439, 0], ["Se", "4i", 0.3734, 0, 0.6543], ["S", "4i", 0.1137, 0, 0.9046]], "relaxed_in": "r²SCAN+rVV10", "starting_structure": "a calculated one from the Open Quantum Materials Database"}, "values": {"net_doping_per_cm3": [1e+18, 1e+19, 1e+20, 1e+21], "seebeck_coefficient_microvolt_per_K": {"300 K": [-530, -332, -146, -38], "600 K": [-612, -414, -221, -77], "900 K": [-666, -468, -273, -111]}, "seebeck_coefficient_with_scattering_by_density_of_states_microvolt_per_K": {"300 K": [-497, -301, -118, -11], "600 K": [-572, -374, -181, -27], "900 K": [-615, -416, -221, -49]}, "seebeck_coefficient_by_axis_microvolt_per_K": {"best conducting": {"300 K": [-528, -330, -144, -36], "600 K": [-609, -411, -218, -73], "900 K": [-661, -463, -268, -106]}, "second": {"300 K": [-524, -326, -139, -28], "600 K": [-600, -402, -208, -56], "900 K": [-646, -448, -253, -146]}, "third": {"300 K": [-560, -363, -173, -55], "600 K": [-652, -454, -260, -108], "900 K": [-713, -515, -319, -84]}}, "conductivity_over_relaxation_time_1e18_per_ohm_m_s": {"300 K": [0.032, 0.32, 3.1, 28], "600 K": [0.031, 0.31, 3.0, 27], "900 K": [0.029, 0.29, 2.9, 26]}, "conductivity_over_relaxation_time_by_axis_1e18_per_ohm_m_s": {"best conducting": {"300 K": [0.052, 0.52, 5.1, 43], "600 K": [0.049, 0.49, 4.9, 41], "900 K": [0.046, 0.46, 4.5, 39]}, "second": {"300 K": [0.033, 0.33, 3.2, 22], "600 K": [0.03, 0.3, 2.9, 21], "900 K": [0.026, 0.26, 2.5, 19]}, "third": {"300 K": [0.01, 0.1, 1.2, 19], "600 K": [0.013, 0.13, 1.4, 19], "900 K": [0.015, 0.15, 1.6, 19]}}, "fermi_level_above_the_conduction_band_bottom_eV": {"300 K": [-0.1, -0.04, 0.04, 0.27], "600 K": [-0.25, -0.13, 0.01, 0.25], "900 K": [-0.42, -0.24, -0.05, 0.23]}, "conductivity_mass_in_electron_masses": {"300 K": [0.88, 0.88, 0.9, 1.0], "600 K": [0.92, 0.92, 0.93, 1.0], "900 K": [0.96, 0.97, 0.98, 1.1]}, "seebeck_mass_in_electron_masses": {"300 K": [1.3, 1.3, 1.3, 1.3], "600 K": [1.3, 1.3, 1.2, 1.3], "900 K": [1.3, 1.3, 1.3, 1.4]}, "highest_power_factor_over_relaxation_time_1e10_W_per_m_K2_s": {"300 K": 6.7, "600 K": 17, "900 K": 32}, "doping_at_that_power_factor_per_cm3": {"300 K": 1e+20, "600 K": 3e+20, "900 K": 7e+20}, "seebeck_coefficient_at_that_power_factor_microvolt_per_K": {"300 K": -148, "600 K": -139, "900 K": -132}, "gap_of_these_bands_eV": 2.52}, "ground_state": {"method": "r²SCAN+rVV10", "program": "dft", "energy_above_hull_meV_per_atom": 15, "magnetic_order": "none"}, "notes_on_the_results": {"notes": ["The bands have a gap of 2.52 eV, against a gap of 2.52 eV without spin–orbit coupling.", "Within 0.3 eV of their bottom, the conduction bands have minima at the zone-boundary point k = (1, 0, 0) (one valley). Here k is in the reciprocal axes of the conventional cell. Valleys with a barrier of under 15 meV between them count as one."], "on_the_method": {"known_error": "In our only tests with gaps over 1 eV in r²SCAN, on three oxides and TiCoSb, whose gaps reach 2.2 eV, it fell short of all 14 measured coefficients, typically by a third."}}, "run_times": {"this_property": ["r²SCAN single point, 2 runs (6 atoms): 7 s (60 k-points) and 10 s (245 k-points) on 4 vCPUs (AMD EPYC).", "r²SCAN single point with band energies, 3 runs (6 atoms, 60 k-points): from 6 s (bands at 15 k-points) to 10 s (bands at 118 k-points) on 4 vCPUs (AMD EPYC), summing to 22 s.", "r²SCAN+SOC single point with band energies, 3 runs (6 atoms, 60 k-points): from 11 s (bands at 72 k-points) to 25 s (bands at 267 k-points) on 16 vCPUs (AMD EPYC), summing to 50 s.", "BoltzTraP2, band interpolation and Boltzmann transport (6 atoms, 6 bands, 387 irreducible k-points): 5 s on 4 vCPUs (Intel Xeon).", "BoltzTraP2, band interpolation and search for valleys (6 atoms, 6 bands, 387 irreducible k-points): 3 s on 4 vCPUs (Intel Xeon).", "Together these used 16 vCPU-minutes."]}}